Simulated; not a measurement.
{"formula": "Ca2P2S6", "space_group": "P2_1/c", "property": "Seebeck coefficient against doping and temperature", "of": {"carriers": "holes"}, "method": {"name": "Boltzmann equation at a constant relaxation time, on r²SCAN's bands with spin–orbit coupling", "program": "The DFT code and BoltzTraP2 26.3.1", "known_error": "In our only tests with gaps over 1 eV in r²SCAN, on three oxides and TiCoSb, whose gaps reach 2.2 eV, it fell short of all 14 measured coefficients, typically by a third. Our checks add no k-points between the lines that a note describes, so a value can occasionally be off by several times what they show, above all where many bands cross near an edge, as in a supercell."}, "notes": ["Each mass is that of one parabolic band with as many holes and the same conductivity or Seebeck coefficient.", "The values without an axis are for grains of all orientations side by side. In so low a symmetry the axes are the conductivity's principal ones, which are found anew at each doping and temperature.", "While one sign of carrier conducts, the coefficient depends on how the relaxation time changes with energy, and not on its length. The second set of values has scattering in proportion to the density of states, which in doped crystals missed measurements by more, nearly always falling short, and sometimes had the wrong sign.", "Doping only moves the Fermi level in the static crystal's bands, which is crude at 10²¹ per cm³. Phonon drag and polarons are left out, and whether the crystal can be so doped or so heated isn't calculated.", "The remaining notes are on the crystal's structure and ground state.", "The gap in r²SCAN is typically 20 to 30% too narrow, by our tests."], "caution": "Some of these results are doubtful; see the notes after them.", "structure": {"cell": {"a": 6.575, "b": 7.316, "c": 11.135, "beta": 124.07}, "sites": [["Ca", "4e", 0.2134, 0.1193, 0.2525], ["P", "4e", 0.1351, 0.6087, 0.0659], ["S", "4e", 0.0797, 0.1937, 0.9324], ["S", "4e", 0.2748, 0.6933, 0.9531], ["S", "4e", 0.3832, 0.0067, 0.7592]], "relaxed_in": "r²SCAN", "starting_structure": "a calculated one from the Materials Project"}, "values": {"net_doping_per_cm3": [1e+18, 1e+19, 1e+20, 1e+21], "seebeck_coefficient_microvolt_per_K": {"300 K": [702, 503, 307, 122], "600 K": [765, 566, 368, 171], "900 K": [795, 596, 398, 199]}, "seebeck_coefficient_with_scattering_by_density_of_states_microvolt_per_K": {"300 K": [663, 465, 269, 91], "600 K": [739, 540, 343, 150], "900 K": [778, 579, 381, 185]}, "seebeck_coefficient_by_axis_microvolt_per_K": {"best conducting": {"300 K": [708, 510, 313, 129], "600 K": [770, 572, 374, 176], "900 K": [798, 599, 401, 201]}, "second": {"300 K": [690, 492, 295, 105], "600 K": [749, 550, 352, 154], "900 K": [780, 582, 384, 185]}, "third": {"300 K": [707, 509, 313, 135], "600 K": [778, 580, 382, 186], "900 K": [810, 611, 413, 214]}}, "conductivity_over_relaxation_time_1e18_per_ohm_m_s": {"300 K": [0.011, 0.11, 1.1, 9.4], "600 K": [0.008, 0.08, 0.79, 7.1], "900 K": [0.0062, 0.061, 0.61, 5.6]}, "conductivity_over_relaxation_time_by_axis_1e18_per_ohm_m_s": {"best conducting": {"300 K": [0.016, 0.16, 1.6, 14], "600 K": [0.012, 0.12, 1.2, 11], "900 K": [0.0097, 0.097, 0.96, 8.9]}, "second": {"300 K": [0.012, 0.12, 1.2, 9.3], "600 K": [0.0077, 0.077, 0.75, 6.4], "900 K": [0.0055, 0.055, 0.54, 4.8]}, "third": {"300 K": [0.0051, 0.051, 0.5, 4.4], "600 K": [0.004, 0.04, 0.4, 3.7], "900 K": [0.0033, 0.033, 0.33, 3.1]}}, "fermi_level_below_the_valence_band_top_eV": {"300 K": [-0.15, -0.09, -0.03, 0.05], "600 K": [-0.36, -0.24, -0.12, 0.01], "900 K": [-0.59, -0.41, -0.23, -0.04]}, "conductivity_mass_in_electron_masses": {"300 K": [2.5, 2.5, 2.6, 3.0], "600 K": [3.5, 3.5, 3.6, 4.0], "900 K": [4.6, 4.6, 4.6, 5.1]}, "seebeck_mass_in_electron_masses": {"300 K": [5.0, 5.0, 5.0, 4.6], "600 K": [4.1, 4.1, 4.1, 3.7], "900 K": [3.4, 3.4, 3.4, 3.2]}, "highest_power_factor_over_relaxation_time_1e10_W_per_m_K2_s": {"300 K": 15, "600 K": 21, "900 K": 22}, "doping_at_that_power_factor_per_cm3": {"300 K": 5e+20, "600 K": 8e+20, "900 K": 1e+21}, "seebeck_coefficient_at_that_power_factor_microvolt_per_K": {"300 K": 171, "600 K": 187, "900 K": 199}, "gap_of_these_bands_eV": 3.52}, "ground_state": {"method": "r²SCAN", "program": "dft", "energy_above_hull_meV_per_atom": 0, "magnetic_order": "none"}, "notes_on_the_results": {"notes": ["The bands have a gap of 3.52 eV, against a gap of 3.52 eV without spin–orbit coupling.", "Within 0.3 eV of their top, the valence bands have maxima at a point near k = (0.47, 0.25, −0.32) (2 valleys), at the zone-boundary point k = (0.5, 0, 0) (one valley, 0.02 eV lower), at the zone-boundary point k = (0.5, 0.5, −0.5) (one valley, 0.04 eV lower), at a point near k = (0.4, 0.19, −0.67) (2 valleys, 0.25 eV lower) and further off at other points. Here k is in the reciprocal axes of the conventional cell. Valleys with a barrier of under 15 meV between them count as one. Where two bands cross, the interpolation can make the crossing look like a valley.", "The sums count the calculated bands' states within 1.2 eV of the band edges, with BoltzTraP2's limit on the Fermi function's argument (fd._FD_XMAX) set to 60. For the second set, our script finds the mean squared velocity at each energy in bins of 0.005 meV, on up to eight randomly shifted k-meshes.", "BoltzTraP2 interpolated the bands from 595 k-points that symmetry leaves distinct, and misses further points near the edges by about 1 meV. The crystal's lattice planes lie up to 9.2 Å apart, so each k-point near a band edge was put on a line of 12 across the zone, at right angles to those planes. As a check, the sums were repeated with lines of half as many, and with a Fourier series that is smoother from one line to the next, each time with other random shifts. That changes the given tables of Seebeck coefficients and conductivities by 3% or less, with a coefficient's size taken as at least 86 μV/K and at most 500.", "The highest power factor is sought among the dopings of 10¹⁷ to 10²¹ per cm³ that give the coefficient the carriers' own sign, and leave the Fermi level within 0.5 eV of the gap. At 900 K it is still rising at one of those limits."]}, "run_times": {"this_property": ["r²SCAN+SOC single point with band energies, 5 runs (20 atoms, 24 k-points): from 29 s (bands at 24 k-points) to 6.3 min (bands at 195 k-points) on 16 vCPUs, summing to 13 min.", "BoltzTraP2, band interpolation and Boltzmann transport, 3 runs (20 atoms, 23 bands): from 19 s to 26 s (both of those: 595 irreducible k-points) on 4 vCPUs (AMD EPYC), summing to 70 s.", "BoltzTraP2, band interpolation and search for valleys (20 atoms, 23 bands, 211 irreducible k-points): 3 s on 4 vCPUs (AMD EPYC).", "Together these used 3.6 vCPU-hours."]}}